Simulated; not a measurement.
{"material": "amorphous In₄₅Sn₃₄Si₂₁ oxide", "family": "amorphous oxide semiconductors", "design": {"base": "In", "second": "Sn", "second_percent": 34, "third": "Si", "third_percent": 21, "fourth": null, "fourth_percent": 0}, "nominal_atomic_percent": {"In": 16.22, "O": 63.96, "Si": 7.57, "Sn": 12.25}, "method": "One cell of this glass, which learned potentials quenched from the melt and DFT then relaxed. One cell's values scatter about the glass's. Springs kept the hot anions from pairing. So fast a quench leaves more disorder than a real glass has, and the composition may really crystallise or unmix. VASP then calculated the cells in r²SCAN+rVV10 at one k-point, without spin. A cell counts as relaxed if no force is over 0.15 eV/Å. A learned potential proposes how the ions follow a strain or a field, and directions in which it slides are pinned. That can leave one cell's modulus a fifth too high. The moduli are Voigt's averages, an upper bound. Neighbours are counted within 1.32 times the cation's usual distance to its three nearest anions, and their means are over the cations. The mean bond length averages each kind of bond's median. The formation energy is from the elements' crystals and molecules, whose runs had their own cutoff and k-meshes, with no correction. The electrons' responses are plain r²SCAN's. The spectrum is of independent electrons on a finer mesh, with the empty bands raised by HSE06's shift. Tauc's line is fitted where α is 30,000 to 200,000 per cm, and no gap is given where it ends well below the cells' lowest transitions. The index is at 633 nm, from ε∞ in a finite field, with that spectrum's dispersion.", "check_against_measurements": {"summary": "Against measurements on dense films and bulk glasses of oxides and oxynitrides, this method's mean error, and its root-mean-square error in a change, were: density 1% low and 5% (45 cases); Young's modulus 18% low and 21% (29 cases); index 1% high and 3% (34 cases); dielectric constant κ 3% low and 37% (76 cases); Tauc gap 13% low and 23% (31 cases, and 1 with no value). Over amorphous materials of all sorts, they were 1% high and 2% for 50 bond lengths, and 1% high and 13% for 53 coordination numbers. No formation energy or thermal conductivity was compared.", "properties": {"density": {"bar": "met", "least_change_taken_as_resolved": "12%"}, "Young's modulus": {"bar": "missed, with an error in a change of 21% (23% among films), against a bar of 11% and 64% for predicting no change", "least_change_taken_as_resolved": "26%"}, "refractive index": {"bar": "missed, with an error in a change of 4.1% among films, against a bar of 3.5% and 19% for predicting no change", "least_change_taken_as_resolved": "7%"}, "dielectric constant κ": {"bar": "missed, with an error in a change of 37% (45% among films), against a bar of 15% and 90% for predicting no change", "least_change_taken_as_resolved": "57%"}, "mean bond length": {"bar": "missed, with an error in a change of 2.7% among films, against a bar of 2% and 22% for predicting no change", "least_change_taken_as_resolved": "4%"}, "mean coordination number": {"bar": "missed, with an error in a change of 13% (15% among films), against a bar of 10% and 69% for predicting no change", "least_change_taken_as_resolved": "17%"}}}, "atoms_in_the_cell": {"In": 16, "O": 64, "Si": 8, "Sn": 12}, "density_g_per_cm3": 5.807, "youngs_modulus_gpa": 117.61, "mean_coordination": 5.333, "mean_bond_length_angstrom": 2.043, "formation_energy_ev_per_atom": -2.06, "bulk_modulus_gpa": 107.123, "shear_modulus_gpa": 44.65, "failures": [], "structure_from_the_learned_potential": {"cubic_cell_side_angstrom": 10.903, "positions_angstrom": {"In": [[9.96, 5.031, 3.831], [2.785, 2.615, 0.518], [7.586, 9.955, 7.789], [1.064, 4.22, 8.423], [9.928, 8.083, 10.331], [2.388, 9.915, 10.604], [7.272, 7.152, 1.708], [7.957, 3.109, 7.268], [5.019, 4.127, 8.678], [7.448, 1.411, 10.185], [5.397, 0.347, 1.333], [0.397, 8.422, 2.394], [0.681, 7.459, 5.894], [8.298, 7.948, 4.616], [2.596, 5.129, 3.691], [6.44, 0.263, 5.002]], "O": [[2.376, 7.877, 7.086], [0.977, 1.916, 1.684], [5.321, 0.822, 10.01], [10.619, 8.702, 4.314], [4.489, 7.711, 8.485], [3.541, 10.269, 8.584], [4.261, 5.867, 5.008], [4.415, 4.335, 3.023], [6.844, 8.558, 9.01], [0.865, 9.094, 9.352], [1.93, 0.404, 3.676], [4.397, 3.823, 10.71], [0.048, 0.542, 8.402], [1.609, 2.351, 7.304], [9.623, 4.385, 0.046], [8.724, 6.497, 3.165], [10.143, 3.007, 7.923], [0.28, 5.603, 7.029], [5.991, 4.011, 6.76], [1.258, 3.668, 10.525], [2.696, 5.874, 1.611], [2.482, 8.284, 2.995], [7.679, 8.984, 2.861], [6.507, 7.228, 5.28], [9.414, 9.248, 8.622], [0.384, 4.392, 2.226], [0.873, 6.103, 4.29], [5.497, 7.584, 0.217], [4.18, 8.456, 5.044], [10.633, 1.345, 5.823], [6.708, 3.506, 3.621], [7.67, 0.908, 3.276], [9.263, 3.061, 3.188], [7.919, 1.046, 8.194], [9.762, 9.248, 1.12], [3.079, 5.026, 8.348], [0.281, 9.535, 6.672], [6.151, 5.901, 9.224], [9.293, 1.261, 0.623], [2.697, 1.041, 10.084], [4.157, 1.957, 1.852], [4.991, 1.829, 5.198], [0.027, 7.052, 0.995], [4.153, 1.999, 7.962], [9.431, 7.18, 6.26], [3.044, 3.557, 5.227], [10.31, 0.24, 3.137], [5.228, 10.536, 3.413], [6.843, 5.104, 1.049], [7.867, 2.01, 5.441], [5.235, 7.267, 2.889], [3.878, 9.723, 1.284], [7.14, 10.471, 0.473], [5.792, 10.122, 6.703], [0.857, 6.149, 9.535], [1.197, 10.212, 1.406], [8.29, 6.956, 10.745], [8.72, 5.323, 8.214], [9.073, 4.589, 5.73], [7.111, 3.396, 9.288], [3.118, 10.662, 5.81], [8.333, 9.965, 5.622], [6.767, 2.17, 1.116], [2.743, 7.822, 10.624]], "Si": [[10.867, 9.853, 8.24], [0.078, 1.766, 7.342], [4.023, 0.849, 9.106], [5.112, 7.175, 4.544], [9.533, 5.659, 6.876], [5.821, 7.479, 9.495], [7.908, 2.433, 3.863], [0.902, 0.499, 2.435]], "Sn": [[10.204, 10.5, 5.116], [3.4, 9.948, 3.75], [5.132, 3.878, 4.929], [4.043, 9.176, 6.975], [3.213, 1.777, 6.134], [8.536, 10.579, 1.853], [2.612, 6.91, 8.831], [10.124, 2.926, 1.282], [3.833, 7.624, 1.426], [7.882, 5.097, 10.123], [5.538, 3.632, 1.523], [0.969, 5.437, 0.564]]}}, "structure_relaxed_by_dft": {"cubic_cell_side_angstrom": 10.885, "positions_angstrom": {"In": [[9.925, 5.001, 3.863], [2.787, 2.641, 0.535], [7.6, 9.898, 7.766], [1.005, 4.228, 8.462], [9.953, 7.935, 10.274], [2.403, 9.929, 10.566], [7.259, 7.082, 1.712], [7.93, 3.064, 7.196], [4.981, 4.134, 8.639], [7.461, 1.429, 10.126], [5.433, 0.321, 1.319], [0.441, 8.489, 2.327], [0.698, 7.461, 5.851], [8.293, 7.933, 4.585], [2.566, 5.095, 3.694], [6.43, 0.25, 4.994]], "O": [[2.356, 7.877, 7.08], [1.006, 1.96, 1.704], [5.33, 0.878, 9.986], [10.614, 8.697, 4.258], [4.418, 7.702, 8.534], [3.553, 10.286, 8.584], [4.277, 5.836, 4.994], [4.373, 4.302, 2.994], [6.79, 8.537, 8.976], [0.934, 9.057, 9.278], [1.95, 0.467, 3.747], [4.398, 3.818, 10.683], [0.039, 0.522, 8.408], [1.582, 2.354, 7.31], [9.59, 4.38, 0.056], [8.552, 6.35, 3.25], [10.099, 2.997, 7.96], [0.303, 5.616, 7.05], [5.969, 3.995, 6.715], [1.246, 3.716, 10.546], [2.677, 5.907, 1.654], [2.498, 8.325, 3.003], [7.811, 8.922, 2.757], [6.497, 7.287, 5.313], [9.425, 9.171, 8.59], [0.391, 4.379, 2.269], [0.857, 6.069, 4.306], [5.474, 7.501, 0.226], [4.146, 8.421, 5.077], [10.578, 1.348, 5.836], [6.664, 3.439, 3.564], [7.679, 0.838, 3.211], [9.238, 3.039, 3.165], [7.919, 1.024, 8.129], [9.911, 9.331, 0.928], [3.0, 5.061, 8.43], [0.281, 9.535, 6.627], [6.13, 5.877, 9.172], [9.317, 1.284, 0.572], [2.688, 1.091, 10.061], [4.174, 1.92, 1.839], [4.946, 1.795, 5.176], [10.752, 6.967, 1.165], [4.136, 2.038, 7.937], [9.443, 7.162, 6.204], [3.007, 3.545, 5.216], [10.33, 0.251, 3.109], [5.228, 10.467, 3.405], [6.826, 5.063, 1.028], [7.832, 1.972, 5.371], [5.244, 7.27, 2.905], [3.943, 9.697, 1.17], [7.165, 10.448, 0.401], [5.789, 10.092, 6.7], [0.72, 6.228, 9.593], [1.323, 10.266, 1.447], [8.24, 6.951, 10.729], [8.783, 5.451, 8.289], [9.054, 4.552, 5.807], [7.118, 3.395, 9.21], [3.103, 10.631, 5.856], [8.315, 9.941, 5.59], [6.804, 2.166, 1.09], [2.645, 7.796, 10.685]], "Si": [[10.863, 9.815, 8.209], [0.055, 1.757, 7.36], [4.023, 0.895, 9.095], [5.11, 7.166, 4.562], [9.534, 5.678, 6.903], [5.788, 7.446, 9.485], [7.877, 2.373, 3.782], [0.959, 0.555, 2.472]], "Sn": [[10.177, 10.492, 5.079], [3.397, 9.953, 3.833], [5.106, 3.843, 4.889], [4.051, 9.143, 7.01], [3.169, 1.773, 6.126], [8.594, 10.537, 1.743], [2.504, 6.956, 8.855], [10.124, 2.932, 1.278], [3.84, 7.648, 1.44], [7.862, 5.082, 10.097], [5.537, 3.592, 1.52], [0.955, 5.472, 0.631]]}}, "run_times": ["melt and quench on the learned potential PET-MAD-S 1.6 (with VASP's single points, to correct its pressure), 6 runs (97 to 100 atoms): 1,952 to 5,419 s each on 16 vCPUs (AMD EPYC, Intel Xeon).", "r²SCAN+rVV10 relaxation in VASP, 6 runs (97 to 100 atoms): 499 to 2,150 s each on 16 vCPUs (AMD EPYC, Intel Xeon).", "r²SCAN response to a field in VASP, 4 runs (97 to 100 atoms): 1,497 to 2,908 s each on 16 vCPUs (AMD EPYC, Intel Xeon).", "r²SCAN+rVV10 force constants in VASP, 4 runs (97 to 100 atoms): 668 to 1,601 s each on 16 vCPUs (AMD EPYC, Intel Xeon).", "r²SCAN+rVV10 elastic constants in VASP, 6 runs (97 to 100 atoms): 1,218 to 1,714 s each on 16 vCPUs (AMD EPYC, Intel Xeon).", "HSE06 levels in VASP, 4 runs (97 to 100 atoms): 207 to 379 s each on 16 vCPUs (AMD EPYC).", "r²SCAN optical spectrum in VASP, 4 runs (97 to 100 atoms): 1,974 to 2,456 s each on 16 vCPUs (AMD EPYC)."]}